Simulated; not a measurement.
{"title": "On fluorinated α-Al₂O₃(0001), with 15.3 F per nm², one Al atom takes 1 NMe₃", "sort": "ligand addition", "process": "A model of a step in thermal atomic layer etching. Materials and reagents are varied systematically, so this pair needn't be a known or workable etch.", "surface": "fluorinated α-Al₂O₃(0001), with 15.3 F per nm². The reacting atom is one of the top Al atoms, chosen for its bonds to F. It starts with 3 O and 3 F as neighbours, of which no F is terminal.", "notation": "Each energy is that of its equation's right side less the left, so it's negative where energy is released. What isn't in square brackets is a gas. NMe₃ is trimethylamine.", "series": [{"series": "On fluorides and fluorinated surfaces, a metal atom takes 1 NMe₃", "what_changes": "the surface", "here": "fluorinated α-Al₂O₃(0001), with 15.3 F per nm²"}, {"series": "On fluorinated α-Al₂O₃(0001), with 15.3 F per nm², one Al atom takes 1 of a neutral base", "what_changes": "the ligand", "here": "NMe₃"}, {"series": "On fluorinated α-Al₂O₃(0001), with 15.3 F per nm², one Al atom takes one NMe₃ after another", "what_changes": "their number", "here": 1}], "method": {"slab": "The slab was cut from the bulk crystal, with 4 Al–O₃–Al layers, of which the lowest is held. Each outer Al and its three O were replaced by three F. Its back has the same ending, which is held too. For this record DFT relaxed all but the 28 held atoms of the slab's 126 (Al₄₂O₄₂F₄₂), in a periodic cell of 12.58 by 12.58 Å at 120° (1.37 nm²) that is 25 Å high.", "dft": "Plane-wave PAW DFT in our DFT code, with a cutoff of 570 eV (around which the plane waves fade out), the Γ point alone, Gaussian smearing of 0.02 eV and a dipole correction. Each gas is one molecule in a box, at the same cutoff. Structures were converged on r²SCAN+rVV10's own forces, to 0.03 eV/Å unless a doubt says otherwise, by our optimiser, in which a learned potential only chooses the next point. Each energy is then a single point with a search for lower electronic states, magnetic ones included. The values in HSE06-D3(BJ), rev-vdW-DF2, RPBE and ωB97M-V are such single points on r²SCAN+rVV10's structures, and not those methods' own minima or saddles. RPBE has no dispersion term, so can put a state that dispersion binds, as it does a large adsorbed molecule, far too high.", "search": "Each changed surface was searched with the potential PET-MAD-S 1.6, learned from r²SCAN without spin, with D3(BJ) added, in 480 relaxations from random starts, short hot dynamics, ligands placed anew and hops of anions. Only forms in which every ligand is whole and bonded to the reacting atom, and no other metal atom has moved by over 1.6 Å, were counted. Those counts include a deeper search, from new starts and with more moves of anions, for the surface without its Al atom and 3 F. The vacancy was also searched without the limit on moves, which gained 0.1 eV at most. Molecules' shapes and spins were searched with the learned potential OrbMol-v2. DFT relaxed the lowest one or few of each, and its own lowest is given. A lower form may exist."}, "known_errors": ["This sort of step hasn't been checked against measurements on surfaces.", "A search with twice the effort and another seed led DFT to a form of one of the changed surfaces over 0.1 eV lower in 11 of 46 repeated cases (by up to 1.33 eV). Those repeats were made without any deeper search. On halides, slabs with 1.5 to 2.1 times the atoms changed 12 cases' energies by 0.076 eV on average (2.1% of their mean size), and by at most 0.22. VASP, on the same structures and where it found the same total moments, changed 26 cases' energies by 0.035 eV on average (1.3% of their mean size), and by at most 0.18. A finer k-mesh changed 24 cases' energies by 0.007 eV on average (0.2% of their mean size), and by at most 0.08.", "With two or more ligands on the atom, one search alone can miss a far lower form. ", "Molecules and crystals passed our check of the changes between like cases, against measured or tabulated enthalpies, which include the vibrations that these energies lack. r²SCAN+rVV10's mean errors, with their shares of the enthalpies' mean size, were 0.17 eV (5%) for 19 sublimations of halides, 0.10 eV (9%) for 13 gaseous dimers and adducts, 0.31 eV (33%) for 9 gas reactions that each exchange two to four F for Cl (half of it from InF₃ alone) and 0.33 eV (35%) for 4 reactions that form gaseous acetylacetonates. In the first two groups its values mostly lie above the enthalpies. On r²SCAN+rVV10's structures the four shares were 4, 8, 50 and 52% in HSE06-D3(BJ); 11, 10, 39 and 46% in rev-vdW-DF2; 43, 42, 41 and 53% in RPBE; 4, 5, 35 and 24% in ωB97M-V.", "Energies are electronic ones, extrapolated to no smearing, with no zero-point, thermal or entropy terms and no spin–orbit coupling. They hold for this slab and coverage, and the slab's size wasn't varied for this case.", "These are differences between minima. No barrier was calculated, nor any decomposition of the ligands, and each gas is the one written molecule, though some would condense or form larger ones."], "doubts": ["Its metal atoms are sixfold, under a closed layer of bridging F, so it's probably far less reactive than a rough fluorinated surface."], "values": [{"quantity": "energy for the atom to leave as its plain halide", "definition": "[the starting surface] → [the surface without its Al atom and 3 F] + AlF₃", "eV": {"r²SCAN+rVV10": 4.86, "HSE06-D3(BJ)": 4.6, "rev-vdW-DF2": 4.01, "RPBE": 2.45, "ωB97M-V": 4.67}, "agreement": "The 4 methods with dispersion agree on the sign, and span 0.85 eV, or 17% of r²SCAN+rVV10's value. RPBE, without dispersion, has the same sign as r²SCAN+rVV10."}, {"quantity": "energy of the whole removal from this site", "definition": "[the starting surface] + NMe₃ → [the surface without its Al atom and 3 F] + AlF₃(NMe₃)", "eV": {"r²SCAN+rVV10": 2.73, "HSE06-D3(BJ)": 2.6, "rev-vdW-DF2": 2.11, "RPBE": 0.94, "ωB97M-V": 2.61}, "agreement": "The 4 methods with dispersion agree on the sign, and span 0.62 eV, or 23% of r²SCAN+rVV10's value. RPBE, without dispersion, has the same sign as r²SCAN+rVV10."}], "notes": ["In 144 relaxations, from the site as it was prepared, the potential found no minimum for the Al atom with 1 NMe₃ on it, or for a state on the way to it. Most often a ligand was no longer bonded to the reacting atom. So the values that need it aren't given."], "states": {"about": "All of these are r²SCAN+rVV10's, unless a key names another method. An atom's number is its place in the cell, and a bonded neighbour is any atom within about 1.3 times the sum of the covalent radii. A slab's gap and edges are those of the whole thin slab at its k-points, surface states and underside included, so they aren't the material's own. Where a molecule has no bound empty level, its LUMO is a state of its box. The dipole is the whole cell's, and is positive where its positive end is on top. Numbers differ from state to state. Positions are those of the reacting atom, its ligands and their bonded neighbours, or of the atoms around a vacancy, with the vacuum along +z.", "each": [{"state": "the starting surface", "formula": "Al₄₂O₄₂F₄₂", "bonded_neighbours_Å": {"Al104": "F113 1.76, F116 1.76, F120 1.76, O79 1.92, O74 1.92, O73 1.92"}, "bonds_that_tie_it_to_the_surface_Å": {"Al104": [1.76, 1.76, 1.76, 1.92, 1.92, 1.92]}, "bader_charges_e": {"Al104": 2.62}, "gap_eV": {"r²SCAN+rVV10": 7.71, "HSE06-D3(BJ)": 8.7}, "band_edges_from_the_vacuum_eV": {"r²SCAN+rVV10": {"highest_filled": -9.32, "lowest_empty": -1.61}, "HSE06-D3(BJ)": {"highest_filled": -10.19, "lowest_empty": -1.5}}, "dipole_e_Å": -0.04, "positions_Å": "O73 1.11 0.96 10.24; O74 0.28 -1.44 10.24; O79 -1.39 0.48 10.24; Al104 0.00 0.00 11.48; F113 1.52 -0.31 12.31; F116 -1.03 -1.15 12.31; F120 -0.49 1.47 12.31"}, {"state": "NMe₃", "formula": "C₃H₉N", "bader_charges_e": {"N1": -1.03}}, {"state": "the surface without its Al atom and 3 F", "formula": "Al₄₁O₄₂F₃₉", "bonded_neighbours_Å": {"O74": "Al96 1.75, Al70 1.79, Al62 1.88", "O79": "Al92 1.75, Al69 1.79, Al62 1.88", "O73": "Al95 1.75, Al67 1.79, Al62 1.88", "Al96": "O74 1.75, O78 1.82, O83 1.86, F112 1.85, F118 1.86", "Al92": "O79 1.75, O76 1.82, O82 1.86, F106 1.85, F116 1.86", "Al95": "O73 1.75, O81 1.82, O88 1.86, F115 1.85, F111 1.86", "F116": "Al103 1.78, Al92 1.86", "F111": "Al99 1.78, Al95 1.86"}, "gap_eV": {"r²SCAN+rVV10": 6.72, "HSE06-D3(BJ)": 7.78}, "dipole_e_Å": 0.28, "positions_Å": "O73 7.45 11.89 10.23; O74 6.58 9.39 10.23; O79 4.84 11.39 10.23; Al92 4.46 12.93 10.98; Al95 8.96 11.46 10.98; Al96 5.44 8.29 10.98; F111 8.82 12.80 12.26; F116 3.37 12.13 12.26"}, {"state": "AlF₃(NMe₃)", "formula": "AlC₃H₉NF₃", "bonded_neighbours_Å": {"Al1": "F3 1.66, F4 1.66, F2 1.66, N5 1.98"}, "bader_charges_e": {"Al1": 2.59, "F2": -0.88, "F3": -0.88, "F4": -0.88, "N5": -1.21}, "homo_lumo_gap_eV": {"r²SCAN+rVV10": 7.88, "HSE06-D3(BJ)": 8.35}, "positions_Å": "Al1 8.38 9.76 8.84; F2 9.58 9.20 9.85; F3 6.91 10.06 9.56; F4 8.85 10.83 7.67; N5 7.98 8.15 7.77; C6 7.53 7.06 8.67; C7 9.20 7.73 7.05; C8 6.90 8.47 6.80; H9 7.30 6.16 8.10; H10 8.32 6.85 9.39; H11 6.64 7.39 9.21; H12 9.00 6.84 6.45; H13 9.52 8.55 6.40; H14 9.98 7.52 7.77; H15 6.67 7.59 6.20; H16 7.24 9.28 6.16; H17 6.02 8.79 7.35"}, {"state": "AlF₃", "formula": "AlF₃", "bonded_neighbours_Å": {"Al1": "F4 1.63, F3 1.63, F2 1.63"}, "bader_charges_e": {"Al1": 2.6, "F4": -0.87}}]}, "run_times": ["r²SCAN+rVV10 relaxation in our DFT code, with the learned potential PET-MAD choosing the steps, 3 runs (122 to 126 atoms): 31 to 53 s each on 16 vCPUs (AMD EPYC).", "r²SCAN+rVV10 single point in our DFT code, with a search for lower electronic states, 3 runs (122 to 126 atoms): 44 to 105 s each on 16 vCPUs (AMD EPYC, Intel Xeon).", "search for low forms with the learned potential PET-MAD and D3(BJ), 5 runs (122 to 126 atoms): 565 to 4,270 s each on 16 vCPUs (AMD EPYC, Intel Xeon).", "search for low forms with the learned potential PET-MAD and D3(BJ) (126 atoms): 1,660 s on 32 vCPUs (Intel Xeon).", "rev-vdW-DF2 single point in our DFT code, with a search for lower electronic states, 3 runs (122 to 126 atoms): 33 to 85 s each on 16 vCPUs (AMD EPYC, Intel Xeon).", "RPBE single point in our DFT code, with a search for lower electronic states, 3 runs (122 to 126 atoms): 27 to 36 s each on 16 vCPUs (AMD EPYC).", "HSE06-D3(BJ) single point in our DFT code, with a search for lower electronic states, 3 runs (122 to 126 atoms): 11 to 13 s each on one H200.", "ωB97M-V single point in our DFT code, with a search for lower electronic states, 3 runs (122 to 126 atoms): 25 to 26 s each on one H200.", "search for a molecule's low forms with the learned potential OrbMol-v2, 3 runs (4 to 17 atoms): 15 to 41 s each on 8 vCPUs (AMD EPYC).", "r²SCAN+rVV10 relaxation of a molecule in our DFT code, with the learned potential OrbMol-v2 choosing the steps, 3 runs (4 to 17 atoms): 13 to 38 s each on 16 vCPUs (AMD EPYC, Intel Xeon).", "r²SCAN+rVV10 single point of a molecule in our DFT code, with a search for lower electronic states, 3 runs (4 to 17 atoms): 29 to 72 s each on 8 vCPUs (AMD EPYC).", "rev-vdW-DF2 single point of a molecule in our DFT code, with a search for lower electronic states, 3 runs (4 to 17 atoms): 18 to 60 s each on 8 vCPUs (AMD EPYC, Intel Xeon).", "RPBE single point of a molecule in our DFT code, with a search for lower electronic states, 3 runs (4 to 17 atoms): 10 to 36 s each on 8 vCPUs (AMD EPYC, Intel Xeon).", "HSE06-D3(BJ) single point of a molecule in our DFT code, with a search for lower electronic states, 2 runs (4 to 13 atoms): 20 to 30 s each on 8 vCPUs (AMD EPYC).", "ωB97M-V single point of a molecule in our DFT code, with a search for lower electronic states, 2 runs (4 to 13 atoms): 63 to 89 s each on 8 vCPUs (AMD EPYC).", "HSE06-D3(BJ) single point of a molecule in our DFT code, with a search for lower electronic states (17 atoms): 10 s on one H100.", "ωB97M-V single point of a molecule in our DFT code, with a search for lower electronic states (17 atoms): 15 s on one H100."]}